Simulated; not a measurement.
{"material": "amorphous W₇₈Al₂₂", "nominal_atomic_percent": {"Al": 22.0, "W": 78.0}, "how_its_cells_were_made": "The learned potential PET-MAD-S 1.6 cooled 6 melts of about 100 atoms (starting temperature 3300 to 3400 K) at 37 to 340 K/ps, with its pressure corrected to DFT's, to 45% of their starting temperature, and then to 300 K in a few ps. VASP, in r²SCAN at one k-point, without spin, then relaxed each glass's atoms and volume at 0 K. So fast a quench leaves more disorder than a real glass has, and the composition may really crystallise or unmix.", "remarks": ["Some of these results are doubtful; see the notes after them."], "cells": 5, "density": {"method": "The volume that VASP's r²SCAN gave after the learned potential's quench.", "known_error": "Against 31 measured amorphous metals it was 3% high on average, and its root-mean-square error in a change was 9%.", "g_per_cm3": 15.5}, "resistivity": {"method": "Calculated by the Kubo–Greenwood formula, in r²SCAN without spin, by our plane-wave PAW DFT code, at 500 eV on a shifted 3×3×3 mesh. The formula's delta function is broadened to a half-width of 0.1 eV at 1/e of its height. The cells' conductivities are averaged over the axes and then over the cells. The structure is VASP's relaxed one, with no thermal motion, so the temperature enters only by the Fermi function. Spin–orbit coupling, localisation beyond the cell, and a real sample's impurities, voids and surfaces are left out.", "known_error": "It narrowly missed our bar on 93 measured amorphous metals with under 40% of Mn, Fe and Co. It was about 10% low on average, and the root-mean-square error of the logarithm was 26% (32% among films), against 53% for one constant. By a split made afterwards, the 71 that are based on transition metals give 21% against 28%, with 83% of clearly different pairs in the right order, where our bar is 85%. All ten that measure over 300 µΩ cm came out at 0.4 to 0.7 of that. Only one of the 93 held nitrogen, and none was a boride or phosphide of an early transition metal.", "numerical_tests": "In tests on other cells, a 4×4×4 mesh moved seven resistivities by −2 to +7%. In PBEsol, 200 atoms moved three glasses' by about 1%, and raised a better conductor's by 19%. Our own sum on VASP's matrix elements agreed within 3% in three cells, in r²SCAN and PBEsol.", "cautions": ["Some of these results are doubtful; see the notes after them."], "at_300_k_microohm_cm": 172.0, "its_standard_error_over_the_cells": 2.0, "by_cell_microohm_cm": {"1": 169.0, "2": 171.0, "3": 169.0, "4": 177.0, "5": 175.0}, "at_other_broadenings_microohm_cm": {"0.05 eV": 176.0, "0.2 eV": 168.0, "0.4 eV": 158.0}, "notes_on_the_results": {"cautions": ["In cells 1, 2 and 5, Bragg reflections are stronger than in most of our glasses, and such partial order can lower the resistivity.", "In cells 3 and 5, the program found no broadening at which the conductivity is level at 300 K.", "Among the checked alloys that were calculated at 100 to 200 µΩ cm, one constant did as well as this method (22%), so a small difference from another such alloy may not be real."]}}, "thermal_conductivity": {"method": "The electrons' part is from the same Kubo–Greenwood sums, in r²SCAN without spin, by our plane-wave PAW DFT code. The vibrations' part is by the harmonic theory of Allen and Feldman, in r²SCAN without spin, by our plane-wave PAW DFT code. That relaxed the atoms of cells 1 and 2 again, and found the force constants by perturbation theory, at 500 eV and Γ with the levels smeared by 0.2 eV. They were interpolated to 4×4×4 wavevectors, and the theory's delta function was given a standard deviation of 0.48 to 0.49 meV. The structure is frozen at every temperature. Anharmonicity and the long free paths of sound waves are left out.", "known_error": "It failed our check on 17 totals from laboratories, with a root-mean-square error of the logarithm of 44%, against 42% for a guess from one resistivity for all. Without one paper's three Fe–Sn films, whose values are indirect, those are 27 and 39%. By a split made afterwards, the seven non-magnetic ones, all bulk glasses of Zr or Pd, give 9 and 15%, but are too few to judge by. The electrons' part has the resistivity's error. In five non-magnetic glasses the vibrations' part was 0.4 to 0.8 of what the measured total leaves after the Wiedemann–Franz law. Only room temperature was compared.", "total_at_300_k_w_per_m_k": 4.8, "electrons_part_at_300_k_w_per_m_k": 4.3, "their_lorenz_number_v2_per_k2": 2.47e-08, "vibrations_part_at_300_k_w_per_m_k": 0.5, "total_by_temperature_w_per_m_k": {"100 K": 1.84, "150 K": 2.6, "200 K": 3.33, "250 K": 4.07, "300 K": 4.8, "400 K": 6.28, "500 K": 7.79, "600 K": 9.32}}, "thermopower": {"method": "The same Kubo–Greenwood sums, in r²SCAN without spin, by our plane-wave PAW DFT code.", "known_error": "It isn't converged in the mesh or the broadening, and halving or doubling that flipped its sign in about a third of 270 alloys. In three papers' nine glasses, eight of them based on Ca or Ga, its sign was right, and its root-mean-square error was 4 µV/K, against 6 for guessing zero. It didn't follow their changes with composition.", "at_300_k_microvolt_per_k": 0.7, "its_standard_error_over_the_cells": 1.0, "at_other_broadenings_microvolt_per_k": {"0.05 eV": -0.2, "0.2 eV": 0.0}}, "density_of_states": {"method": "Our sums over the same levels, in r²SCAN without spin, by our plane-wave PAW DFT code, each broadened by exp(−x²/s²) with s = 0.15 eV, and counting both spins.", "known_error": "It wasn't checked against measurements. A measured Sommerfeld coefficient is larger than the bare one, by the electrons' coupling to vibrations and spins.", "at_the_fermi_level_per_ev_and_atom": 0.56, "bare_sommerfeld_coefficient_mj_per_k2_and_mole_of_atoms": 1.3, "by_depth_below_the_fermi_level_per_ev_and_atom": {"0.5 eV": 0.66, "1 eV": 0.77, "1.5 eV": 0.89, "2 eV": 1.01, "2.5 eV": 1.1, "3 eV": 1.11, "3.5 eV": 0.92, "4 eV": 0.65, "4.5 eV": 0.6, "5 eV": 0.65, "5.5 eV": 0.55, "6 eV": 0.37, "6.5 eV": 0.26, "7 eV": 0.2, "7.5 eV": 0.17, "8 eV": 0.13}}, "thermodynamics": {"method": "Our harmonic sums over the modes of cells 1 and 2, in r²SCAN without spin, by our plane-wave PAW DFT code, at constant volume and with no part for electrons or spins.", "known_error": "They weren't checked against measurements. They leave out anharmonicity, expansion, the glass transition and the configurational entropy.", "heat_capacity_j_per_g_k": {"100 K": 0.106, "150 K": 0.131, "200 K": 0.144, "250 K": 0.151, "300 K": 0.156, "400 K": 0.16, "500 K": 0.163, "600 K": 0.164}, "vibrational_entropy_at_300_k_j_per_k_and_mole_of_atoms": 34.5, "zero_point_energy_mev_per_atom": 31.9}, "notes_on_the_results": {"remarks": ["4 of the 6 melts showed Bragg peaks at first, and ended amorphous only when cooled again, faster.", "1 of the 6 melts ended with crystallites or stacked layers, and is left out."]}, "run_times": ["r²SCAN ground state and Kubo–Greenwood sums in our DFT code, 5 runs (100 atoms): 206 to 226 s each on 16 vCPUs (AMD EPYC).", "r²SCAN relaxation, perturbation theory and Allen–Feldman sums in our DFT code, 2 runs (100 atoms): 592 to 698 s each on 16 vCPUs (AMD EPYC)."]}